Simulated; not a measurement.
{"formula": "NbC", "space_group": "Fm-3m", "property": "relaxed structure and ground state", "method": {"name": "r²SCAN", "program": "VASP 6.6.1", "in_general": "The crystal is relaxed with density functional theory in VASP, a plane-wave PAW code, using r²SCAN, a meta-GGA functional, with spin. DFT starts from a learned potential's guess (PET-MAD or PET-OMat) where that lies near the starting structure, and from the starting structure too where the guess goes far. A few collinear magnetic orders are tried wherever a moment survives, and the relaxation keeps the starting symmetry unless such an order lowers it. All this is at 0 K, for perfectly ordered crystals, without zero-point energy, spin–orbit coupling, a Hubbard U or long-range dispersion forces. VASP gives the energies, forces and stresses, and our own optimiser moves the atoms and the cell, with the stress corrected for the finite cutoff."}, "structure": {"cell": {"a": 4.482}, "sites": [["Nb", "4a", 0, 0, 0], ["C", "4b", 0.5, 0.5, 0.5]], "relaxed_in": "r²SCAN", "starting_structure": "a measured one from the Crystallography Open Database", "before_relaxation": {"space_group": "Fm-3m", "cell": {"a": 4.469}, "sites": [["Nb", "4a", 0, 0, 0], ["C", "4b", 0.5, 0.5, 0.5]]}}, "values": {"volume_Å3_per_atom": 11.26, "density_g_per_cm3": 7.74, "formation_energy_eV_per_atom": -0.638, "cohesive_energy_eV_per_atom": 7.65, "band_gap_eV": 0.0, "magnetic_order": "none"}, "measured": ["Measured at an unlisted temperature: a = 4.469 Å (Wyckoff, Crystal Structures, volume 1, 1963; COD 9008682). The relaxed volume is 0.9% larger."], "notes_on_the_results": {"notes": ["Relaxed NbC: space group Fm-3m, 2 atoms in the primitive cell, 11.26 Å³ per atom, 7.74 g/cm³", "Neighbours: Nb has 6 C at 2.24 Å and 12 Nb at 3.17 Å [NbC₆ octahedron]. C has 6 Nb at 2.24 Å.", "Formation energy: −0.638 eV per atom, from bcc Nb (space group Im-3m) and graphite (space group P6_3/mmc).", "Cohesive energy: 7.65 eV per atom, from free atoms. The elements' own are Nb 6.40, C 7.61. These all leave out spin–orbit coupling, which usually lowers a free atom's energy more than a bound one's, and so would probably lower the crystal's cohesive energy by up to about 0.04 eV per atom.", "Magnetism: no moments. No lower state came from starting with parallel spins.", "Band gap (r²SCAN): none, so it is a metal. The density of states at the Fermi level, averaged over about 0.1 eV, is 0.35 per eV per atom."]}, "run_times": {"this_calculation": ["VASP, r²SCAN single point, 3 runs (2 atoms, light settings): from 13 s (12×12×12 k-mesh) to 27 s (12×12×12 k-mesh, spin-polarised) on 4 vCPUs, summing to 55 s.", "The learned potential PET-OMat, finite-difference Hessian to precondition DFT's relaxation, 2 runs (2 atoms): 9 s each on 4 vCPUs (AMD EPYC).", "VASP, r²SCAN relaxation, 2 runs (2 atoms, 2 steps): 27 s (2,000 k-points) and 45 s (17×17×17 k-mesh) on 4 vCPUs.", "VASP, r²SCAN single point with band energies (2 atoms, 12×12×12 k-mesh, bands at 177 k-points): 28 s on 4 vCPUs (Intel Xeon).", "Together these used 12 vCPU-minutes."]}}